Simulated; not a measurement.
{"formula": "Sr3(BO3)2", "space_group": "R-3c", "property": "phonon spectrum", "method": {"name": "harmonic phonons by finite displacements in r²SCAN", "program": "The DFT code for the forces and phonopy 4.13 for the interpolation, with our own scripts for the force constants and sums", "known_error": "In our tests of r²SCAN on insulators without moments, the highest optical frequency at Γ, without any longitudinal shift, was typically 1.3% from the measured one (91 crystals) and the entropy at 298 K 1.2% (62), with nine in ten within about 6 and 4%, but one soft polar mode was 30% too low."}, "notes": ["The force constants are from frozen waves at 4 distinct wavevectors, on a superlattice that is at least 13 Å across.", "The LO–TO splitting is from Born charges and ε∞ found by perturbation theory with r²SCAN.", "The optical frequencies at Γ are without the shift of the longitudinal modes.", "The sums over the modes are given whether or not the crystal survives to each temperature, and leave out anharmonicity and thermal expansion.", "An instability between the calculated wavevectors could be missed, as could a weak one to a uniform strain.", "The Debye temperature is that of a Debye spectrum with the same mean frequency, and can lie far from the usual one, which rests on the sound waves.", "The dispersion's lines are in the reciprocal axes of the conventional cell, and run from Γ up to the wave that doubles the primitive cell. A point with * is interpolated, which is least sure for the lowest branches, and can make a real mode imaginary. At ζ = 0 the longitudinal modes have their shift for that direction.", "Wavevectors q are in the reciprocal axes of the conventional cell.", "The remaining notes are on the crystal's structure and ground state.", "The gap in r²SCAN is typically 20 to 30% too narrow, by our tests."], "structure": {"cell": {"a": 9.055, "c": 12.534}, "sites": [["Sr", "18e", 0.3547, 0, 0.25], ["B", "12c", 0, 0, 0.1156], ["O", "36f", 0.01, 0.1581, 0.3857]], "relaxed_in": "r²SCAN", "starting_structure": "a measured one from the Crystallography Open Database"}, "values": {"has_imaginary_modes": false, "highest_frequency_cm-1": 1329, "optical_frequencies_at_gamma_cm-1": [48, 48, 93, 93, 118, 127, 130, 135, 135, 162, 162, 173, 173, 177, 179, 186, 186, 189, 197, 207, 207, 220, 236, 236, 240, 243, 243, 272, 275, 275, 281, 281, 282, 296, 301, 305, 305, 312, 312, 593, 593, 601, 601, 603, 603, 613, 613, 706, 733, 752, 770, 891, 899, 906, 907, 1203, 1203, 1206, 1206, 1234, 1234, 1238, 1238], "highest_longitudinal_frequency_at_gamma_cm-1": 1329, "frequencies_at_zone_boundary_cm-1": {"q = (0, 1/2, 1)": [40, 62, 72, 82, 84, 89, 91, 109, 115, 115, 130, 139, 143, 152, 153, 163, 166, 179, 184, 193, 194, 203, 207, 208, 234, 238, 248, 252, 252, 264, 264, 270, 280, 283, 284, 289, 295, 300, 301, 306, 326, 333, 588, 592, 595, 603, 605, 607, 612, 622, 706, 738, 755, 770, 897, 897, 903, 906, 1191, 1204, 1207, 1222, 1225, 1228, 1244, 1313], "q = (1/2, 0, 1/2)": [54, 54, 68, 68, 78, 78, 105, 105, 122, 122, 135, 135, 148, 148, 168, 168, 174, 174, 181, 181, 198, 198, 201, 201, 238, 238, 240, 240, 249, 249, 275, 275, 282, 282, 287, 287, 292, 292, 313, 313, 342, 342, 593, 593, 596, 596, 611, 611, 612, 612, 721, 721, 764, 764, 897, 897, 905, 905, 1198, 1198, 1217, 1217, 1222, 1222, 1285, 1285], "q = (0, 0, 3/2)": [86, 86, 86, 86, 88, 88, 96, 96, 96, 96, 128, 128, 160, 160, 160, 160, 177, 177, 194, 194, 194, 194, 217, 217, 234, 234, 234, 234, 265, 265, 275, 275, 275, 275, 287, 287, 302, 302, 302, 302, 308, 308, 595, 595, 595, 595, 611, 611, 611, 611, 718, 718, 767, 767, 897, 897, 905, 905, 1195, 1195, 1195, 1195, 1263, 1263, 1263, 1263]}, "dispersion_cm-1": {"(ζ, 0, 0)": {"ζ = 0": [0, 0, 0, 48, 48, 93, 96, 118, 127, 130, 135, 135, 162, 162, 173, 173, 177, 179, 186, 186, 189, 197, 207, 207, 220, 236, 236, 240, 243, 266, 272, 275, 281, 281, 282, 290, 296, 301, 305, 312, 312, 383, 593, 593, 601, 603, 603, 604, 613, 614, 706, 733, 752, 770, 891, 899, 907, 907, 1203, 1203, 1206, 1226, 1234, 1234, 1238, 1329], "ζ = 3/4*": [51, 65, 65, 76, 81, 88, 95, 105, 110, 114, 124, 148, 152, 154, 155, 163, 171, 183, 188, 190, 199, 205, 213, 216, 225, 227, 241, 250, 255, 260, 271, 274, 276, 280, 283, 285, 298, 303, 305, 313, 315, 324, 592, 592, 598, 599, 608, 611, 611, 615, 706, 739, 757, 770, 895, 899, 902, 908, 1192, 1198, 1203, 1215, 1225, 1248, 1249, 1298], "ζ = 3/2": [40, 62, 72, 82, 84, 89, 91, 109, 115, 115, 130, 139, 143, 152, 153, 163, 166, 179, 184, 193, 194, 203, 207, 208, 234, 238, 248, 252, 252, 264, 264, 270, 280, 283, 284, 289, 295, 300, 301, 306, 326, 333, 588, 592, 595, 603, 605, 607, 612, 622, 706, 738, 755, 770, 897, 897, 903, 906, 1191, 1204, 1207, 1222, 1225, 1228, 1244, 1313]}, "(ζ, ζ, 0)": {"ζ = 0": [0, 0, 0, 48, 48, 93, 96, 118, 127, 130, 135, 135, 162, 162, 173, 173, 177, 179, 186, 186, 189, 197, 207, 207, 220, 236, 236, 240, 243, 266, 272, 275, 281, 281, 282, 290, 296, 301, 305, 312, 312, 383, 593, 593, 601, 603, 603, 604, 613, 614, 706, 733, 752, 770, 891, 899, 907, 907, 1203, 1203, 1206, 1226, 1234, 1234, 1238, 1329], "ζ = 1/3*": [47, 63, 68, 69, 78, 94, 94, 107, 110, 124, 131, 138, 146, 152, 158, 169, 170, 174, 180, 190, 194, 199, 206, 211, 222, 239, 242, 246, 250, 257, 271, 277, 278, 282, 288, 290, 297, 298, 301, 313, 328, 344, 588, 589, 597, 600, 607, 612, 613, 618, 706, 737, 754, 770, 895, 900, 902, 907, 1194, 1204, 1205, 1213, 1219, 1242, 1251, 1316], "ζ = 1/2": [40, 62, 72, 82, 84, 89, 91, 109, 115, 115, 130, 139, 143, 152, 153, 163, 166, 179, 184, 193, 194, 203, 207, 208, 234, 238, 248, 252, 252, 264, 264, 270, 280, 283, 284, 289, 295, 300, 301, 306, 326, 333, 588, 592, 595, 603, 605, 607, 612, 622, 706, 738, 755, 770, 897, 897, 903, 906, 1191, 1204, 1207, 1222, 1225, 1228, 1244, 1313]}, "(0, 0, ζ)": {"ζ = 0": [0, 0, 0, 48, 48, 93, 93, 127, 130, 135, 135, 148, 162, 162, 173, 173, 179, 186, 186, 189, 197, 207, 207, 220, 236, 236, 240, 243, 243, 269, 275, 275, 281, 281, 282, 286, 296, 301, 305, 305, 312, 312, 593, 593, 601, 601, 603, 603, 613, 613, 733, 740, 752, 770, 892, 899, 907, 907, 1203, 1203, 1206, 1206, 1234, 1234, 1238, 1238], "ζ = 3/4*": [43, 43, 64, 64, 80, 93, 94, 94, 110, 120, 120, 155, 155, 156, 169, 169, 173, 178, 187, 187, 207, 207, 215, 221, 232, 232, 245, 245, 257, 266, 269, 269, 273, 285, 285, 292, 294, 294, 299, 306, 313, 313, 592, 592, 601, 601, 606, 606, 613, 613, 709, 746, 760, 769, 896, 897, 903, 908, 1195, 1195, 1207, 1207, 1227, 1227, 1269, 1269], "ζ = 3/2": [86, 86, 86, 86, 88, 88, 96, 96, 96, 96, 128, 128, 160, 160, 160, 160, 177, 177, 194, 194, 194, 194, 217, 217, 234, 234, 234, 234, 265, 265, 275, 275, 275, 275, 287, 287, 302, 302, 302, 302, 308, 308, 595, 595, 595, 595, 611, 611, 611, 611, 718, 718, 767, 767, 897, 897, 905, 905, 1195, 1195, 1195, 1195, 1263, 1263, 1263, 1263]}}, "density_of_states": {"bin_width_cm-1": 100, "percent_of_modes": [11, 22, 24, 7, 0, 6, 7, 6, 3, 3, 0, 2, 9, 1]}, "mean_frequency_cm-1": 447, "mean_frequency_by_element_cm-1": {"Sr": 146, "B": 879, "O": 454}, "debye_temperature_of_the_mean_frequency_K": 858, "widest_gap_cm-1": 283, "branch_groups": [{"branches": 42, "range_cm-1": [0, 383], "kinetic_energy_percent": {"O": 52, "Sr": 43}}, {"branches": 8, "range_cm-1": [588, 622], "kinetic_energy_percent": {"O": 94}}, {"branches": 2, "range_cm-1": [706, 746], "kinetic_energy_percent": {"B": 78, "O": 22}}, {"branches": 2, "range_cm-1": [752, 771], "kinetic_energy_percent": {"B": 78, "O": 22}}, {"branches": 4, "range_cm-1": [891, 908], "kinetic_energy_percent": {"O": 100}}, {"branches": 8, "range_cm-1": [1191, 1329], "kinetic_energy_percent": {"B": 75, "O": 25}}], "zero_point_energy_meV_per_atom": 83.2, "vibrational_free_energy_meV_per_atom": {"50 K": 83, "100 K": 81, "200 K": 71, "298 K": 53, "600 K": -33, "1000 K": -200}, "vibrational_entropy_J_per_K_mol_atoms": {"50 K": 1.7, "100 K": 5.8, "200 K": 13.8, "298 K": 20.2, "600 K": 34.0, "1000 K": 45.6}, "isochoric_heat_capacity_J_per_K_mol_atoms": {"50 K": 3.5, "100 K": 8.7, "200 K": 14.3, "298 K": 17.4, "600 K": 21.8, "1000 K": 23.6}, "isochoric_specific_heat_at_298_K_J_per_g_K": 0.502, "mean_on_site_force_constant_N_per_m": {"Sr": 136, "B": 591, "O": 282}, "rms_displacement_along_one_axis_at_298_K_Å": {"Sr": 0.094, "B": 0.091, "O": 0.108}, "rms_displacement_along_one_axis_at_0_K_Å": {"Sr": 0.041, "B": 0.055, "O": 0.062}, "rms_displacement_by_axis_at_298_K_Å": {"Sr": {"c": 0.112, "perpendicular to c": 0.083}, "B": {"c": 0.106, "perpendicular to c": 0.083}, "O": {"c": 0.14, "perpendicular to c": 0.088}}}, "ground_state": {"method": "r²SCAN", "program": "dft", "energy_above_hull_meV_per_atom": 0, "magnetic_order": "none"}, "notes_on_the_results": {"notes": ["The zone's boundary is listed only where a wave doubles the cell. The softest mode there has 56% of its kinetic energy on Sr and 40% on O. O moves furthest."]}, "run_times": {"this_property": ["r²SCAN single point, 13 runs (22 atoms, 32 k-points): 10 to 20 s each on 4 vCPUs (AMD EPYC), summing to 3.8 min.", "r²SCAN single point, 40 runs (44 atoms, 16 k-points): 12 to 22 s each on 16 vCPUs, summing to 11 min.", "r²SCAN DFPT permittivity and Born charges with their ground state (22 atoms, 32 k-points, further k-points of its own for the field's response): 10 s on 16 vCPUs (AMD EPYC).", "phonopy, phonon spectrum and thermal properties from given force constants (22 atoms): 5 s on 4 vCPUs (AMD EPYC).", "phonopy, phonon density of states from given force constants (22 atoms): 3 s on 4 vCPUs (AMD EPYC).", "phonopy, phonon dispersion from given force constants (22 atoms): 3 s on 4 vCPUs (AMD EPYC).", "Together these used 3.2 vCPU-hours."]}}